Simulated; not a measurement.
{"formula": "K2TcCl6", "space_group": "Fm-3m", "property": "electric field gradients and quadrupole couplings", "method": {"name": "r²SCAN+rVV10", "program": "dft", "known_error": "In our tests on 74 crystals, none a known magnet or with a U, 83 quadrupole couplings lay typically 10% from the measured ones, but small ones can be far off, and in four salts with nearly degenerate d orbitals Fe's Mössbauer splittings were mostly 1.6 to 3 times too large."}, "notes": ["The gradients are for atoms at rest. Vzz is the tensor's principal value of largest size. A coupling is the size of eQVzz/h, for the isotope's tabulated quadrupole moment Q (Stone, IAEA, INDC(NDS)-0833, 2021).", "The gradients are those of the magnetic state, whose order, uneven filling of the orbitals or slight distortion can give a site a gradient or an asymmetry that the structure's symmetry forbids. Where it makes a site's atoms differ, the largest is given. An NQR line leaves out the hyperfine field of that order, which would split it.", "The remaining notes are on the crystal's structure and ground state.", "Without a U, the gap in r²SCAN+rVV10 of a compound with moments on an open d shell can be several times too narrow.", "r²SCAN+rVV10 can choose the wrong magnetic order, or give one to a crystal that really has none."], "values": {"sites": {"K": {"Vzz_1e21_V_per_m2": 0.0}, "Tc": {"Vzz_1e21_V_per_m2": -0.015, "asymmetry": 0.0, "isotope": "99Tc", "quadrupole_coupling_size_MHz": 0.046, "highest_NQR_line_MHz": 0.008}, "Cl": {"Vzz_1e21_V_per_m2": 13.7, "asymmetry": 0.01, "Vzz_axis": "along ⟨100⟩ (towards a neighbouring Tc)", "isotope": "35Cl", "quadrupole_coupling_size_MHz": 27.1, "highest_NQR_line_MHz": 13.5}}}, "structure": {"cell": {"a": 9.712}, "sites": [["K", "8c", 0.25, 0.25, 0.25], ["Tc", "4a", 0, 0, 0], ["Cl", "24e", 0.2426, 0, 0]], "relaxed_in": "r²SCAN+rVV10", "starting_structure": "a calculated one from the Materials Project"}, "ground_state": {"method": "r²SCAN+rVV10", "program": "dft", "energy_above_hull_meV_per_atom": 0, "magnetic_order": "antiferromagnetic"}, "notes_on_the_results": {"notes": ["Among the atoms of Cl, Vzz lies along 3 different directions.", "By Löwdin's projections, Cl's p orbital along the axis of Vzz holds 1.65 electrons, and the two across it 1.92 each on average. These counts move charge from anions to cations, so they compare only between sites with like neighbours, and to about 0.03 electron. In our tests such counts followed large changes of a gradient, but not always those of about 10%."]}, "run_times": {"this_property": ["r²SCAN+rVV10 single point with electric field gradients (18 atoms, 108 k-points, spin-polarised): 16 s on 16 vCPUs (AMD EPYC).", "r²SCAN+rVV10 single point (18 atoms, 108 k-points, spin-polarised): 21 s on 16 vCPUs (AMD EPYC).", "Together these used 9.9 vCPU-minutes."]}}